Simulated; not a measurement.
{"formula": "LaAu2Ga", "space_group": "P6_3/mmc", "property": "optical response and colour of a metal", "method": {"name": "r²SCAN", "program": "dft", "known_error": "In our tests on 21 metals, its reflectance near 633 nm missed the measured one by 4 percentage points in the median, but by 19 to 28 in copper, TiN and AuAl₂, and in an earlier test by 38 in VN."}, "notes": ["The spectrum is that of independent particles, without local fields or spin–orbit coupling. The free electrons' damping isn't calculated, but taken as 0.1 eV. The transitions between bands are smeared by 0.1 eV, and their lifetimes, which would smooth peaks and dips, are left out.", "A reflectance is a flat surface's at normal incidence, and the colour is that of its mirror reflection in daylight. They and ε are means over polarisations. The film is free-standing and has that mean ε, and the sunlight is AM1.5G. The sphere is far smaller than the wavelength, and a value for a range is a mean over photon energy.", "r²SCAN puts the filled d bands of Au too high, so any transitions from them begin too low, in a true metal by some tenths of an eV. r²SCAN misplaces the f levels of La, so the transitions from or to them are unreliable.", "The lowest plasmon is taken as the first energy at which ε₁ rises through zero with an ε₂ under 2, or under 5 if that zero is sharp. The strongest peak of energy loss can lie far higher. Over 8 eV ε₁ often grazes zero, so the plasmon can be many eV wide, and another zero could have counted. Its energy hasn't been tested against measurement."], "structure": {"cell": {"a": 4.626, "c": 9.668}, "sites": [["La", "2c", "1/3", "2/3", 0.25], ["Au", "4f", "1/3", "2/3", 0.5808], ["Ga", "2a", 0, 0, 0]], "relaxed_in": "r²SCAN", "starting_structure": "a calculated one from the Open Quantum Materials Database"}, "values": {"unscreened_plasma_energy_of_free_electrons_eV": 4.83, "least_unscreened_plasma_energy_over_polarisations_eV": 3.48, "polarisation_of_plasmon_and_onset": "across c", "lowest_plasmon_eV": 12.45, "interband_onset_eV": null, "reflectance_percent": {"450 nm": 42, "550 nm": 47, "633 nm": 49, "650 nm": 49}, "permittivity_at_633_nm": {"ε1": -2.6, "ε2": 11}, "interband_ε2": {"0.5 eV": 100, "0.75 eV": 42, "1 eV": 21, "1.25 eV": 13, "1.5 eV": 9.9, "2 eV": 11, "3 eV": 9.8, "5 eV": 7.3}, "plasmonic_quality_−ε1/ε2_at_633_nm": 0.24, "colour_CIELAB": {"L*": 74, "a*": 2, "b*": 5, "C*": 6}, "sunlight_absorbed_by_an_opaque_piece_percent": 39, "daylight_through_a_10_nm_film_percent": 40, "width_of_hyperbolic_range_eV": 0.0, "absorption_of_a_small_sphere_in_water_um2_per_um3": {"400 to 700 nm": 23, "700 to 1350 nm": 7.9}, "mean_interband_ε2_from_800_to_2500_nm": 31}, "ground_state": {"method": "r²SCAN", "program": "dft", "energy_above_hull_meV_per_atom": 99, "magnetic_order": "none"}, "notes_on_the_results": {"notes": ["The free electrons' plasma energy is 4.83 eV (5.4 across c and 3.5 along c). The plasmon is given for light polarised across c, where the crystal conducts best. That polarisation's ε₁ first rises through zero at 3.06 eV, but with an ε₂ of 8.1 that is too damped to count as a plasmon. The lowest zero that is sharp, or has little loss, is the plasmon at 12.45 eV.", "For light polarised across c, the ε₂ of the transitions between bands is already over 1 at 0.3 eV, the lowest energy that is looked at, so no onset is given. A clear window, in which it stays under 1 just above the plasmon, is looked for only where the plasmon lies under 5 eV.", "At 633 nm, by axis, ε is −5.3 + 12i across c and 2.7 + 8.9i along c. Depending on the polarisation, it reflects 56% across c and 36% along c, a contrast of 21 points by the unrounded values.", "The absorption of a small sphere of it in water has no strong, clear peak between 0.5 and 5 eV, but rises to 57 μm² per μm³ by 5 eV. The sphere's plasmon needs ε₁ near −3.5 and a small ε₂.", "From 5.04 eV to 6.52 eV, ε₁ is negative for one polarisation and positive for another, and that is the widest of several such stretches. But to count as hyperbolic it has to be larger in size than ε₂ in both, and no such range is 0.05 eV wide. Within that stretch it comes nearest at 6.16 eV, where ε is −1.9 + 6.8i across c and 1.3 + 5.7i along c."]}, "run_times": {"this_property": ["r²SCAN single point with independent-particle optics (8 atoms, 500 k-points, 139 bands, k·p interpolation between the k-points): 3.0 min on 4 vCPUs (Intel Xeon)."]}}